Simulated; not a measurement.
{"formula": "Ag2GeTe3", "space_group": "Cmc2_1", "property": "electric field gradients and quadrupole couplings", "method": {"name": "r²SCAN+rVV10", "program": "dft", "known_error": "In our tests on 74 crystals, 83 quadrupole couplings of various elements lay typically 10% from the measured ones, and within 25% four times in five, though small ones can be far off."}, "notes": ["The gradients are for atoms at rest. Vzz is the tensor's principal value of largest size. A coupling is the size of eQVzz/h, for the isotope's tabulated quadrupole moment Q (Stone, IAEA, INDC(NDS)-0833, 2021). A site's number counts its element's sites in the structure's order.", "Spin–orbit coupling is left out, which can move the gradients at and beside Te. In our tests it moved some heavy elements' by next to nothing, and Bi's in Bi₂Se₃ by over half.", "The remaining notes are on the crystal's structure and ground state.", "The ground state's two gaps alone don't show whether spin–orbit coupling has inverted the bands.", "r²SCAN+rVV10 puts Cu's and Ag's filled d levels too high, so such a compound's gap is typically 0.6 to 1.1 eV too narrow, and can close.", "With spin–orbit coupling a gap in r²SCAN+rVV10 is usually too narrow, unless the bands are inverted, so it needn't be nearer the real one than the gap without."], "caution": "Some of these results are doubtful; see the notes after them.", "structure": {"cell": {"a": 13.237, "b": 7.665, "c": 7.277}, "sites": [["Ag", "8b", 0.1619, 0.1603, 0], ["Ge", "4a", 0, 0.3379, 0.4751], ["Te", "4a", 0, 0.3388, 0.8473], ["Te", "8b", 0.1621, 0.1807, 0.3775]], "relaxed_in": "r²SCAN+rVV10", "starting_structure": "a calculated one from the Alexandria database"}, "values": {"sites": {"Ag": {"Vzz_1e21_V_per_m2": 3.23, "asymmetry": 0.5}, "Ge": {"Vzz_1e21_V_per_m2": -6.22, "asymmetry": 0.91, "Vzz_axis": "along a", "isotope": "73Ge", "quadrupole_coupling_size_MHz": 29.5, "highest_NQR_line_MHz": 4.57}, "Te1": {"Vzz_1e21_V_per_m2": -48.2, "asymmetry": 0.58}, "Te2": {"Vzz_1e21_V_per_m2": 51.5, "asymmetry": 0.04}}}, "ground_state": {"method": "r²SCAN+rVV10", "program": "dft", "energy_above_hull_meV_per_atom": 19, "magnetic_order": "none"}, "notes_on_the_results": {"notes": ["By Löwdin's projections, Ge's p orbital along the axis of Vzz holds 0.84 electrons, and the two across it 0.80 each on average. These counts move charge from anions to cations, so they compare only between sites with like neighbours, and to about 0.03 electron. In our tests an imbalance of under 0.2 electron followed the gradient poorly.", "Where the asymmetry is near 1, Vzz's sign and axis say little.", "The remaining notes are on the crystal's structure and ground state.", "Another structure of this formula, one from our own calculations in space group Cc, lies 6 meV per atom below the crystal."]}, "run_times": {"this_property": ["r²SCAN+rVV10 single point with electric field gradients (12 atoms, 5×5×5 k-mesh): 38 s on 4 vCPUs (AMD EPYC).", "r²SCAN+rVV10 single point (12 atoms, 5×5×5 k-mesh): 60 s on 4 vCPUs (AMD EPYC).", "Together these used 6.5 vCPU-minutes."]}}